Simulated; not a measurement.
{"formula": "Y2ScGa2", "space_group": "C2/m", "property": "magnetic moments under pressure", "method": {"name": "r²SCAN, from cells of slightly less and more volume with the shape and atoms relaxed, at 0 K", "program": "dft", "known_error": "In our tests of r²SCAN on three strongly magnetic metals, the net moment's fall with pressure was within 12% of the measured one in two of them, but three times too small in YFe₂, and in 29 crystals whose d ln m/d ln V was 1 or more, another meta-GGA found no magnetic order in half, and typically differed by a factor of two in the rest."}, "caution": "The crystal's structure or ground state is in some doubt; see the notes after the results.", "structure": {"cell": {"a": 11.952, "b": 4.29, "c": 10.755, "beta": 118.75}, "sites": [["Y", "4i", 0.0181, 0, 0.1847], ["Y", "4i", 0.1851, 0, 0.5999], ["Sc", "4i", 0.2834, 0, 0.1322], ["Ga", "4i", 0.3758, 0, 0.9341], ["Ga", "4i", 0.4809, 0, 0.6097]], "relaxed_in": "r²SCAN", "starting_structure": "a calculated one from the Alexandria database"}, "values": {"log_moment_slope_with_log_volume": 0.82, "hydrostatic_bulk_modulus_GPa": 65.0}, "ground_state": {"method": "r²SCAN", "program": "dft", "energy_above_hull_meV_per_atom": 58, "magnetic_order": "ferromagnetic", "kind_of_order_is_decided_in_this_method": false}, "notes_on_the_results": {"notes": ["With 2% less and more volume (steps of 0.02 in ln V), and the shape and atoms relaxed, in the same magnetic order, the pressure changes by +1.35 and −1.25 GPa, which is a bulk modulus of 65.0 GPa. Each 1% of volume changes a by 0.45%, b by 0.23% and c by 0.35%, and the angles too.", "The integral of the spin density's size, which is 0.24 μB per atom, changes by −1.92% when squeezed and by +1.37% when stretched, so d ln m/d ln V is 0.82. The net moment changes by −0.020 and +0.015 μB per formula unit.", "The remaining notes are on the crystal's structure and ground state.", "Another structure of this formula, one from OQMD in space group P4/mbm, lies 47 meV per atom below the crystal.", "The magnetic order is undecided, since a rougher run with opposed spins, which are slight within the atomic spheres, ended near or below parallel spins and wasn't followed up. DFT often gives a metal weak moments that the real one lacks, so this one's may not be real."]}, "run_times": {"this_property": ["r²SCAN relaxation in a fixed cell, 7 runs (10 atoms, 432 k-points, spin-polarised): from 79 s (2 steps) to 4.4 min (3 steps) on 16 vCPUs (Intel Xeon), summing to 19 min."]}}